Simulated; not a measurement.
{"formula": "Li2YPuTe4", "space_group": "P2/m", "property": "altermagnetism and spin splitting", "method": {"name": "r²SCAN+rVV10", "program": "dft", "known_error": "Its classing of a given order agreed with a second analysis for all 137 antiferromagnets in our tests, so it is as sure as the calculated order and structure."}, "notes": ["These values belong to the calculated collinear order, which may well not be the real one, and another order would have others.", "The values leave out spin–orbit coupling.", "The remaining notes are on the crystal's structure and ground state.", "A partly filled 5f shell has several states in r²SCAN, and a calculation can end in one that is up to 0.1 eV per atom above the lowest, with another gap and another ranking of the magnetic orders.", "The moments on plutonium are the spins alone, without the orbital moment, which opposes the spin and is usually as large or larger. The real moments on plutonium, and their order, may be quite different, or they may vanish. With five 5f electrons plutonium's real moment is about 1 μB at most, and with six it is zero, so a larger spin here doesn't mean a larger real moment.", "With moments on an open 5f shell, the gap in r²SCAN+rVV10 was typically one to two thirds of HSE06's in our tests, both without spin–orbit coupling, which may narrow them.", "With spin–orbit coupling a gap in r²SCAN+rVV10 is usually too narrow, so it needn't be nearer the real one than the gap without.", "r²SCAN+rVV10 can choose the wrong magnetic order, or give one to a crystal that really has none."], "values": {"is_altermagnet": false, "largest_spin_moment_within_a_sphere_μB": 4.95}, "structure": {"cell": {"a": 7.447, "b": 4.392, "c": 7.564, "beta": 110.03}, "sites": [["Li", "1a", 0, 0, 0], ["Li", "1f", 0, 0.5, 0.5], ["Y", "1e", 0.5, 0.5, 0], ["Pu", "1g", 0.5, 0, 0.5], ["Te", "2m", 0.2441, 0, 0.7518], ["Te", "2n", 0.2419, 0.5, 0.2423]], "relaxed_in": "r²SCAN+rVV10", "starting_structure": "a calculated one from the Alexandria database"}, "ground_state": {"method": "r²SCAN+rVV10", "program": "dft", "energy_above_hull_meV_per_atom": 5, "magnetic_order": "antiferromagnetic"}, "notes_on_the_results": {"notes": ["In the calculated order, spins are opposed in all of the Pu–Pu pairs at 4.39 Å. The real crystal's pattern can be another.", "It isn't an altermagnet, since a translation takes one spin's atoms to the other's, which makes the two spins' bands the same at every k-point. None of the orders that were searched is one."]}}